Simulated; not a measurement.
{"formula": "Ce4As3", "space_group": "I-43d", "property": "electric field gradients and quadrupole couplings", "method": {"name": "r²SCAN+rVV10", "program": "dft", "known_error": "In our tests on 74 crystals, none a known magnet or with a U, 83 quadrupole couplings lay typically 10% from the measured ones, but small ones can be far off, and in four salts with nearly degenerate d orbitals Fe's Mössbauer splittings were mostly 1.6 to 3 times too large."}, "notes": ["The gradients are for atoms at rest. Vzz is the tensor's principal value of largest size. A coupling is the size of eQVzz/h, for the isotope's tabulated quadrupole moment Q (Stone, IAEA, INDC(NDS)-0833, 2021).", "Spin–orbit coupling is left out, which can move the gradients at and beside Ce. In our tests it moved some heavy elements' by next to nothing, and Bi's in Bi₂Se₃ by over half.", "The gradients are those of the magnetic state, whose order, uneven filling of the orbitals or slight distortion can give a site a gradient or an asymmetry that the structure's symmetry forbids. Where it makes a site's atoms differ, the largest is given. An NQR line leaves out the hyperfine field of that order, which would split it.", "The remaining notes are on the crystal's structure and ground state.", "r²SCAN leaves the 4f electron of trivalent Ce at the Fermi level, which can make an insulator a metal. A partly filled 4f shell has several states in r²SCAN, and a calculation can end in one that is up to 0.1 eV per atom above the lowest.", "r²SCAN+rVV10 can give a metal moments that are too large, or that the real one lacks, and can choose the wrong order."], "caution": "The crystal's structure or ground state is in some doubt; see the notes after the results.", "structure": {"cell": {"a": 9.064}, "sites": [["Ce", "16c", 0.0688, 0.0688, 0.0688], ["As", "12a", 0.375, 0, 0.25]], "relaxed_in": "r²SCAN+rVV10", "starting_structure": "a calculated one from the Materials Project"}, "values": {"sites": {"Ce": {"Vzz_1e21_V_per_m2": null}, "As": {"Vzz_1e21_V_per_m2": 4.76, "asymmetry": 0.0, "Vzz_axis": "along ⟨100⟩", "isotope": "75As", "quadrupole_coupling_size_MHz": 35.8, "highest_NQR_line_MHz": 17.9}}}, "ground_state": {"method": "r²SCAN+rVV10", "program": "dft", "energy_above_hull_meV_per_atom": 19, "magnetic_order": "ferromagnetic", "kind_of_order_is_decided_in_this_method": false}, "notes_on_the_results": {"notes": ["In 10²¹ V/m², Vzz comes out as −5.68 (asymmetry 0.00) at Ce. That isn't given as a value, since the f shell may be partly filled, and this calculation can't be relied on for which of its orbitals are filled.", "Among the atoms of As, Vzz lies along 3 different directions.", "By Löwdin's projections, As's p orbital along the axis of Vzz holds 1.28 electrons, and the two across it 1.29 each on average. These counts move charge from anions to cations, so they compare only between sites with like neighbours, and to about 0.03 electron. In our tests an imbalance of under 0.2 electron followed the gradient poorly.", "The remaining notes are on the crystal's structure and ground state.", "The magnetic order is undecided, since the states that were compared may fill their orbitals differently."]}, "run_times": {"this_property": ["r²SCAN+rVV10 single point with electric field gradients, 2 runs (14 atoms, spin-polarised): 5.0 min (7×7×7 k-mesh) and 8.8 min (8×8×8 k-mesh) on 16 vCPUs (AMD EPYC).", "r²SCAN+rVV10 single point (14 atoms, 7×7×7 k-mesh, spin-polarised): 5.3 min on 16 vCPUs (AMD EPYC).", "Together these used 5.1 vCPU-hours."]}}